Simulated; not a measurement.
{"formula": "LaCu8Zn4", "space_group": "I4/mmm", "property": "electric field gradients and quadrupole couplings", "method": {"name": "r²SCAN", "program": "dft", "known_error": "In our tests on 74 crystals, 83 quadrupole couplings of various elements lay typically 10% from the measured ones, and within 25% four times in five, though small ones can be far off."}, "notes": ["The gradients are for atoms at rest. Vzz is the tensor's principal value of largest size. A coupling is the size of eQVzz/h, for the isotope's tabulated quadrupole moment Q (Stone, IAEA, INDC(NDS)-0833, 2021). A site's number counts its element's sites in the structure's order."], "caution": "Some of these results are doubtful; see the notes after them.", "values": {"sites": {"La": {"Vzz_1e21_V_per_m2": 5.26, "asymmetry": 0.0, "isotope": "139La", "quadrupole_coupling_size_MHz": 26.2, "highest_NQR_line_MHz": 5.61}, "Cu1": {"Vzz_1e21_V_per_m2": -1.5, "asymmetry": 0.53, "Vzz_axis": "at right angles to c", "isotope": "63Cu", "quadrupole_coupling_size_MHz": 8.0, "highest_NQR_line_MHz": 4.19}, "Cu2": {"Vzz_1e21_V_per_m2": -1.75, "asymmetry": 0.15, "Vzz_axis": "at right angles to c", "isotope": "63Cu", "quadrupole_coupling_size_MHz": 9.29, "highest_NQR_line_MHz": 4.66}, "Zn": {"Vzz_1e21_V_per_m2": -1.47, "asymmetry": 0.4, "isotope": "67Zn", "quadrupole_coupling_size_MHz": 4.35, "highest_NQR_line_MHz": 1.27}}}, "structure": {"cell": {"a": 8.712, "c": 4.839}, "sites": [["La", "2a", 0, 0, 0], ["Cu", "8i", 0.3588, 0, 0], ["Cu", "8j", 0.2639, 0.5, 0], ["Zn", "8f", 0.25, 0.25, 0.25]], "relaxed_in": "r²SCAN", "starting_structure": "a calculated one from the Alexandria database"}, "ground_state": {"method": "r²SCAN", "program": "dft", "energy_above_hull_meV_per_atom": 62, "magnetic_order": "none"}, "notes_on_the_results": {"notes": ["At Cu1, a coarser mesh of k-points changes the gradient by 5%.", "By Löwdin's projections, Cu1's d orbitals hold 9.80 electrons, and dxy + dx²−y² − (dxz + dyz)/2 − dz² is 0.00, with z along the axis of Vzz; Cu2's d orbitals hold 9.79 electrons, and dxy + dx²−y² − (dxz + dyz)/2 − dz² is +0.01, with z along the axis of Vzz. These counts move charge from anions to cations, so they compare only between sites with like neighbours, and to about 0.03 electron. A positive imbalance makes Vzz more positive, but uneven p orbitals, which aren't counted, often outweigh it.", "At La and Zn, a coarser mesh of k-points may change the gradient by up to a quarter, or by 0.04 × 10²¹ V/m² where it is small."]}, "run_times": {"this_property": ["r²SCAN single point with electric field gradients (13 atoms, 1,215 k-points): 21 s on 16 vCPUs (AMD EPYC).", "r²SCAN single point with electric field gradients (13 atoms, 500 k-points): 34 s on 4 vCPUs (AMD EPYC).", "r²SCAN single point (13 atoms, 500 k-points): 43 s on 4 vCPUs (AMD EPYC).", "Together these used 11 vCPU-minutes."]}}